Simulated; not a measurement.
{"title": "Sn (second layer) + Si (top layer) → Sn (top layer) + Si (second layer), on Si(001)-2×1, strained by −1.5% in its plane", "sort": "direct exchange between the top two layers", "process": "epitaxy on Si from the vapour, or its doping, pretreatment or contamination", "equation": "Sn (second layer) + Si (top layer) → Sn (top layer) + Si (second layer)", "surface": "Si(001)-2×1, strained by −1.5% in its plane: rows of dimers, eight to a cell. It is clean.", "series": [{"series": "direct exchange between the top two layers, as the dopant changes (crystal: Si; face: (001)-2×1; cover: none; strain: strained by −1.5% in its plane)", "what_changes": "the dopant", "here": "Sn"}, {"series": "direct exchange between the top two layers, as the strain changes (dopant: Sn; crystal: Si; face: (001)-2×1; cover: none)", "what_changes": "the strain", "here": "strained by −1.5% in its plane"}, {"series": "direct exchange between the top two layers, as the cover changes (dopant: Sn; crystal: Si; face: (001)-2×1; strain: strained by −1.5% in its plane)", "what_changes": "the cover", "here": "none"}], "method": {"slab": "The slab has 7 atomic layers, and was built, before its strain, at the bulk's r²SCAN+rVV10 lattice constants. Its lowest two layers are held, as is the underside's ending of H. The top's reconstruction and cover were chosen, and weren't tested against others. For this record DFT relaxed all but the 64 held atoms of the slab's 144 (SnSi₁₁₁H₃₂), in a periodic cell of 15.14 by 15.14 Å at 90° (2.29 nm²) that is 22.5 Å high.", "dft": "Plane-wave PAW DFT in our DFT code, with a cutoff of 510 eV (around which the plane waves fade out), the single k-point (0.25, 0.25), Gaussian smearing of 0.02 eV and a dipole correction. Structures were converged on r²SCAN+rVV10's own forces, to 0.03 eV/Å unless a doubt says otherwise, by our optimiser, in which a learned potential only chooses the next point. Each energy is then a single point with a search for lower electronic states, magnetic ones included. The values in HSE06-D3(BJ), rev-vdW-DF2 and RPBE are such single points on r²SCAN+rVV10's structures, and not those methods' own minima or saddles. RPBE has no dispersion term, so can put a state that dispersion binds, as it does a large adsorbed molecule, far too high.", "search": "Paths were searched with the potential PET-MAD (PET-MAD-S 1.6, learned from r²SCAN without spin), with D3(BJ) added. It relaxed 32 chains of images to 2 given ends, and found 32 paths, repeats included. 3 of the lowest paths were then tried in DFT. The record gives one that runs downhill from the gas if there is one, and otherwise the lowest, preferring those without side reactions. Each saddle has a negative curvature in DFT, and was followed down on both sides. A lower path, or another reaction altogether, may exist.", "zero_point_terms": "They are harmonic, from the vibrations of 7 atoms at and around the reacting bonds, with all the others held. Each is for r²SCAN+rVV10's own states, and needn't suit a method whose value is between others.", "warnings": "The optimiser's points go through the program's interface for dynamics, which can warn of a trajectory's energy whenever the search jumps to an unrelated structure. A real change of electronic state at a given structure shows against its single point, and is then listed as a doubt."}, "known_errors": ["This sort of step hasn't been checked against measurements. Where 17 of our saddles' energies from the gas were set against experiments, mostly for small molecules on silicon and metals, r²SCAN+rVV10 was off by 0.38 eV on average (70% of their mean size), and too low in 16. On the same structures the error was 0.30 eV (55%) in rev-vdW-DF2, 0.28 eV (51%) in RPBE.", "In 94 random steps of this kind, a second search with two to four times the tries found a path more than 0.1 eV lower, or one with no barrier, in 6, where barriers averaged 1.0 eV. Six slower ones hadn't ended, and neither search can find a mechanism that wasn't among its routes.", "On our structures, mostly of non-metals, VASP's single points repeated 133 of r²SCAN+rVV10's barriers to 0.008 eV on average (1% of their mean size), and 159 reaction energies to 0.012 eV (1%). A finer k-mesh moved such values by under 0.01 eV on average (under 1%), and by 0.17 eV at most.", "Energies are electronic ones, extrapolated to no smearing, with no zero-point, thermal or entropy terms and no spin–orbit coupling. They hold for this slab and coverage, and the slab's size wasn't varied for this case."], "doubts": ["Some of these results are doubtful; see the notes after them."], "reacting_bonds": {"site_and_mechanism": "the two bonded atoms swap places directly, with no adatom or vacancy to help"}, "outcome": "5 saddles were found on the path.", "values": [{"quantity": "barrier", "definition": "The energy of saddle 2 less that of the surface before the step. It's the path's largest rise from a minimum to a later saddle. In HSE06-D3(BJ), rev-vdW-DF2 and RPBE, another of the path's saddles or minima gives a larger value, which is the one given.", "eV": {"r²SCAN+rVV10": 0.93, "HSE06-D3(BJ)": 1.04, "rev-vdW-DF2": 0.88, "RPBE": 0.95}, "agreement": "The slab's 3 methods with dispersion span 0.16 eV, or 17% of r²SCAN+rVV10's value.", "zero_point_term_to_add_eV": {"r²SCAN+rVV10": -0.04}}, {"quantity": "reverse barrier", "definition": "The energy of saddle 2 less that of intermediate 5. It's the largest such rise on the way back from the path's end. In HSE06-D3(BJ), rev-vdW-DF2 and RPBE, another of the path's saddles or minima gives a larger value, which is the one given.", "eV": {"r²SCAN+rVV10": 1.43, "HSE06-D3(BJ)": 1.49, "rev-vdW-DF2": 1.43, "RPBE": 1.49}, "agreement": "The slab's 3 methods with dispersion span 0.06 eV, or 4% of r²SCAN+rVV10's value.", "zero_point_term_to_add_eV": {"r²SCAN+rVV10": -0.05}}, {"quantity": "reaction energy", "definition": "The energy of the path's end less that of the surface before the step. It's negative where the step releases energy. The product is the minimum in which this path ends, and may not be the lowest.", "eV": {"r²SCAN+rVV10": -0.48, "HSE06-D3(BJ)": -0.45, "rev-vdW-DF2": -0.47, "RPBE": -0.51}, "agreement": "The slab's 3 methods with dispersion agree on the sign, and span 0.03 eV, or 6% of r²SCAN+rVV10's value. RPBE, without dispersion, has the same sign as r²SCAN+rVV10.", "zero_point_term_to_add_eV": {"r²SCAN+rVV10": 0.01}}, {"quantity": "reaction energy to the lowest product found", "definition": "The same equation's energy, to the lowest product of a separate search over sites and conformers, which was built by rule and relaxed by DFT. No path to that product was calculated. This case's series take this value. In it Sn23 is bonded to Si7, Si8 and Si19; Si7 is bonded to Si11, Si38, Si39 and Sn23.", "eV": {"r²SCAN+rVV10": -0.77, "HSE06-D3(BJ)": -0.75, "rev-vdW-DF2": -0.81, "RPBE": -0.84}, "agreement": "The slab's 3 methods with dispersion agree on the sign, and span 0.06 eV, or 8% of r²SCAN+rVV10's value. RPBE, without dispersion, has the same sign as r²SCAN+rVV10."}], "rate_constants": {"about": "log₁₀ of rates in s⁻¹ over one saddle at one site, by harmonic transition-state theory. Each takes its method's energies, and r²SCAN+rVV10's quantum vibrations of the atoms that the zero-point terms cover, with those under 50 cm⁻¹ raised to that. The spread is that of the methods with dispersion. It isn't the whole error, since tunnelling, other paths, anharmonic motion and the other atoms' entropy are left out. None is given where a barrier is too low for the theory, or from a molecule that the method binds by under 3kT. They haven't been checked against measurements, and aren't rates of growth or etching.", "tables": [{"of": "From the surface before the step over saddle 2. In HSE06-D3(BJ), rev-vdW-DF2 and RPBE another saddle or minimum gives a larger rise, so there the step is probably slower.", "rates": [{"celsius": 400, "log10_per_second": {"r²SCAN+rVV10": 6.5, "HSE06-D3(BJ)": 6.1, "rev-vdW-DF2": 8.5, "RPBE": 8.3}, "spread_in_decades": 2.4}, {"celsius": 600, "log10_per_second": {"r²SCAN+rVV10": 8.1, "HSE06-D3(BJ)": 7.7, "rev-vdW-DF2": 9.6, "RPBE": 9.5}, "spread_in_decades": 1.9}, {"celsius": 800, "log10_per_second": {"r²SCAN+rVV10": 9.1, "HSE06-D3(BJ)": 8.8, "rev-vdW-DF2": 10.3, "RPBE": 10.2}, "spread_in_decades": 1.5}, {"celsius": 1000, "log10_per_second": {"r²SCAN+rVV10": 9.7, "HSE06-D3(BJ)": 9.5, "rev-vdW-DF2": 10.8, "RPBE": 10.7}, "spread_in_decades": 1.3}]}, {"of": "Backwards from intermediate 5 over saddle 2. In HSE06-D3(BJ), rev-vdW-DF2 and RPBE another saddle or minimum gives a larger rise, so there the step is probably slower.", "rates": [{"celsius": 400, "log10_per_second": {"r²SCAN+rVV10": 2.9, "HSE06-D3(BJ)": 2.9, "rev-vdW-DF2": 4.5, "RPBE": 4.3}, "spread_in_decades": 1.6}, {"celsius": 600, "log10_per_second": {"r²SCAN+rVV10": 5.3, "HSE06-D3(BJ)": 5.3, "rev-vdW-DF2": 6.6, "RPBE": 6.4}, "spread_in_decades": 1.3}, {"celsius": 800, "log10_per_second": {"r²SCAN+rVV10": 6.9, "HSE06-D3(BJ)": 6.9, "rev-vdW-DF2": 7.9, "RPBE": 7.8}, "spread_in_decades": 1.0}, {"celsius": 1000, "log10_per_second": {"r²SCAN+rVV10": 7.9, "HSE06-D3(BJ)": 7.9, "rev-vdW-DF2": 8.8, "RPBE": 8.7}, "spread_in_decades": 0.9}]}]}, "notes": ["Where two minima follow each other on the path, the saddle between them wasn't located. They can differ in conformation or in bonding.", "HSE06-D3(BJ)'s values are less sure, since the program warned of the surface before the step, saddle 1, saddle 2, saddle 3, intermediate 3, saddle 4, intermediate 5, saddle 5 and the path's end (dispersion reference change).", "rev-vdW-DF2's values are less sure, since the program warned of saddle 1 (changed order).", "In rev-vdW-DF2 the atoms' moments differ much from r²SCAN+rVV10's in saddle 5.", "RPBE's values are less sure, since the program warned of saddle 1 (changed order).", "In RPBE the atoms' moments differ much from r²SCAN+rVV10's in saddle 5."], "states": {"about": "All of these are r²SCAN+rVV10's, unless a key names another method. An atom's number is its place in the cell, and a bonded neighbour is any atom within about 1.3 times the sum of the covalent radii, which at a saddle can be a mere contact. Energies count from the surface before the step, with any arriving gas far away. An imaginary wavenumber is from DFT's curvature along a direction that the optimiser's model gave, so its size is a lower limit. Bader's charges are left out where their basins were doubtful, and on a slab with covalent bonds between like atoms, where their signs can mislead. Löwdin's are on another scale, and are too positive by the electrons that their orbitals miss, as their mean shows. Atoms' moments are Hirshfeld's. A slab's gap and edges are those of the whole thin slab at its k-points, surface states and underside included, so they aren't the material's own. Those points omit Γ, so they can overstate even the slab's gap, and serve only to compare states. The dipole is the whole cell's, and is positive where its positive end is on top.", "in_order": [{"state": "the surface before the step", "is": "a minimum", "energy_eV": 0.0, "bonded_neighbours_Å": {"Si11": "Si27 2.32, Si12 2.33, Sn23 2.52", "Sn23": "Si11 2.52, Si38 2.57, Si7 2.58, Si39 2.65"}, "loewdin_charges_e": {"Si11": 0.19, "Sn23": 0.2, "mean of all atoms": 0.04}, "gap_eV": {"r²SCAN+rVV10": 0.79, "HSE06-D3(BJ)": 1.17}, "band_edges_from_the_vacuum_eV": {"r²SCAN+rVV10": {"highest_filled": -5.42, "lowest_empty": -4.63}, "HSE06-D3(BJ)": {"highest_filled": -5.59, "lowest_empty": -4.41}}, "dipole_e_Å": -0.3}, {"state": "the path's start", "is": "a minimum", "energy_eV": 0.0}, {"state": "saddle 1", "is": "a saddle", "energy_eV": 0.91, "imaginary_wavenumber_per_cm": 102, "bonded_neighbours_Å": {"Si11": "Si27 2.35, Si12 2.38, Si39 2.48, Sn23 2.56", "Sn23": "Si11 2.56, Si7 2.56, Si38 2.67"}, "loewdin_charges_e": {"Si11": 0.07, "Sn23": 0.15, "mean of all atoms": 0.04}, "moments_muB": {"cell": 2.0, "Si7": 0.4, "Sn23": 0.39, "Si12": 0.27, "Si39": 0.15}, "gap_eV": {"r²SCAN+rVV10": 0.36, "HSE06-D3(BJ)": 0.61}, "dipole_e_Å": -0.21, "other_bonds_since_the_reactants": "Si11–Si39 formed, and Sn23–Si39 parted"}, {"state": "intermediate 1", "is": "a minimum", "energy_eV": 0.67, "other_bonds_since_the_reactants": "Si11–Si39 and Si12–Si39 formed, and Sn23–Si39 parted"}, {"state": "saddle 2", "is": "a saddle", "energy_eV": 0.93, "imaginary_wavenumber_per_cm": 44, "bonded_neighbours_Å": {"Si11": "Si39 2.43, Si27 2.44, Si38 2.57, Si12 2.77, Sn23 2.60", "Sn23": "Si11 2.60, Si7 2.64, Si38 3.20"}, "loewdin_charges_e": {"Si11": 0.01, "Sn23": 0.26, "mean of all atoms": 0.04}, "gap_eV": {"r²SCAN+rVV10": 0.62, "HSE06-D3(BJ)": 0.91}, "dipole_e_Å": -0.11, "other_bonds_since_the_reactants": "Si11–Si38 and Si11–Si39 formed, and Sn23–Si38 and Sn23–Si39 parted"}, {"state": "intermediate 2", "is": "a minimum", "energy_eV": 0.43, "other_bonds_since_the_reactants": "Si11–Si38, Si11–Si39, Si12–Sn23 and Si12–Si39 formed, and Sn23–Si38 and Sn23–Si39 parted"}, {"state": "saddle 3", "is": "a saddle", "energy_eV": 0.65, "imaginary_wavenumber_per_cm": 64, "bonded_neighbours_Å": {"Si11": "Si39 2.33, Si38 2.37, Si7 2.56, Sn23 2.73", "Sn23": "Si11 2.73, Si12 2.80, Si7 2.81"}, "loewdin_charges_e": {"Si11": 0.0, "Sn23": 0.2, "mean of all atoms": 0.04}, "gap_eV": {"r²SCAN+rVV10": 0.49, "HSE06-D3(BJ)": 0.73}, "dipole_e_Å": -0.2, "other_bonds_since_the_reactants": "Si7–Si11, Si11–Si38, Si11–Si39 and Si12–Sn23 formed, and Si11–Si12, Si11–Si27, Sn23–Si38 and Sn23–Si39 parted"}, {"state": "intermediate 3", "is": "a minimum", "energy_eV": -0.43, "bonded_neighbours_Å": {"Si11": "Si39 2.34, Si38 2.36, Si7 2.37, Sn23 2.66", "Sn23": "Si12 2.62, Si27 2.66, Si11 2.66"}, "loewdin_charges_e": {"Si11": 0.01, "Sn23": 0.06, "mean of all atoms": 0.04}, "gap_eV": {"r²SCAN+rVV10": 0.76, "HSE06-D3(BJ)": 1.13}, "dipole_e_Å": -0.27, "other_bonds_since_the_reactants": "Si7–Si11, Si11–Si38, Si11–Si39, Si12–Sn23 and Sn23–Si27 formed, and Si7–Sn23, Si11–Si12, Si11–Si27, Sn23–Si38 and Sn23–Si39 parted"}, {"state": "saddle 4", "is": "a saddle", "energy_eV": -0.34, "imaginary_wavenumber_per_cm": 151, "bonded_neighbours_Å": {"Si11": "Si7 2.33, Si39 2.35, Si38 2.36, Sn23 2.65", "Sn23": "Si12 2.65, Si11 2.65, Si27 2.66"}, "loewdin_charges_e": {"Si11": 0.0, "Sn23": 0.05, "mean of all atoms": 0.04}, "moments_muB": {"cell": 0.0, "Si7": 0.32, "Si8": -0.28}, "gap_eV": {"r²SCAN+rVV10": 0.55, "HSE06-D3(BJ)": 0.84}, "dipole_e_Å": -0.23, "other_bonds_since_the_reactants": "Si7–Si11, Si11–Si38, Si11–Si39, Si12–Sn23 and Sn23–Si27 formed, and Si7–Sn23, Si11–Si12, Si11–Si27, Sn23–Si38 and Sn23–Si39 parted"}, {"state": "intermediate 4", "is": "a minimum", "energy_eV": -0.36, "other_bonds_since_the_reactants": "Si7–Si11, Si11–Si38, Si11–Si39, Si12–Sn23 and Sn23–Si27 formed, and Si7–Sn23, Si11–Si12, Si11–Si27, Sn23–Si38 and Sn23–Si39 parted"}, {"state": "intermediate 5", "is": "a minimum", "energy_eV": -0.49, "bonded_neighbours_Å": {"Si11": "Si7 2.30, Si38 2.36, Si39 2.37, Sn23 2.66", "Sn23": "Si12 2.65, Si11 2.66, Si27 2.66"}, "loewdin_charges_e": {"Si11": -0.04, "Sn23": 0.05, "mean of all atoms": 0.04}, "gap_eV": {"r²SCAN+rVV10": 0.73, "HSE06-D3(BJ)": 1.11}, "dipole_e_Å": -0.26, "other_bonds_since_the_reactants": "Si7–Si11, Si11–Si38, Si11–Si39, Si12–Sn23 and Sn23–Si27 formed, and Si7–Sn23, Si11–Si12, Si11–Si27, Sn23–Si38 and Sn23–Si39 parted"}, {"state": "saddle 5", "is": "a saddle", "energy_eV": -0.04, "imaginary_wavenumber_per_cm": 130, "bonded_neighbours_Å": {"Si11": "Si7 2.28, Si38 2.34, Si39 2.38, Sn23 2.61", "Sn23": "Si11 2.61, Si27 2.62, Si12 2.80"}, "loewdin_charges_e": {"Si11": -0.03, "Sn23": 0.13, "mean of all atoms": 0.04}, "moments_muB": {"cell": 0.0, "Sn23": -0.26, "Si7": 0.24, "Si12": -0.21, "Si8": 0.12}, "gap_eV": {"r²SCAN+rVV10": 0.47, "HSE06-D3(BJ)": 0.73}, "dipole_e_Å": -0.21, "other_bonds_since_the_reactants": "Si7–Si11, Si11–Si38, Si11–Si39, Si12–Sn23 and Sn23–Si27 formed, and Si7–Sn23, Si11–Si12, Si11–Si27, Sn23–Si38 and Sn23–Si39 parted"}, {"state": "the path's end", "is": "a minimum", "energy_eV": -0.48, "bonded_neighbours_Å": {"Si11": "Si7 2.35, Si38 2.36, Si39 2.37, Sn23 2.54", "Sn23": "Si11 2.54, Si27 2.55, Si12 2.61"}, "loewdin_charges_e": {"Si11": 0.01, "Sn23": 0.42, "mean of all atoms": 0.04}, "gap_eV": {"r²SCAN+rVV10": 0.76, "HSE06-D3(BJ)": 1.15}, "dipole_e_Å": -0.24, "other_bonds_since_the_reactants": "Si7–Si11, Si11–Si38, Si11–Si39, Si12–Sn23 and Sn23–Si27 formed, and Si7–Sn23, Si11–Si12, Si11–Si27, Sn23–Si38 and Sn23–Si39 parted"}]}, "structures": {"about": "Positions in Å of the reacting groups and the atoms that hold them, with the vacuum along +z. The slab is periodic in its plane, so two bonded atoms may be printed a cell apart. The minima and saddles are r²SCAN+rVV10's.", "the path's start": "Si7 8.27 3.46 15.62; Si11 8.66 7.62 14.75; Si12 10.90 7.64 15.42; Sn23 7.52 5.45 14.17; Si27 7.72 9.54 13.87; Si38 5.54 5.66 12.56; Si39 9.49 5.72 12.40", "saddle 1": "Si7 8.37 3.58 14.98; Si11 8.58 7.28 14.41; Si12 10.76 7.62 15.30; Sn23 6.77 5.58 15.02; Si27 7.73 9.37 13.77; Si38 5.60 5.62 12.62; Si39 9.44 5.89 12.55", "saddle 2": "Si7 8.38 3.81 14.84; Si11 7.76 6.79 13.98; Si12 10.27 7.43 14.94; Sn23 6.48 5.40 15.76; Si27 7.60 9.21 13.70; Si38 5.79 5.80 12.66; Si39 9.47 5.80 12.57", "saddle 3": "Si7 8.28 4.15 15.16; Si11 7.72 6.22 13.75; Si12 11.02 7.40 15.45; Sn23 8.46 6.70 16.34; Si27 7.64 9.27 13.73; Si38 5.71 5.74 12.61; Si39 9.54 5.76 12.36", "saddle 4": "Si7 8.21 3.79 15.08; Si11 7.64 5.73 13.93; Si12 10.31 7.59 14.78; Sn23 7.86 7.61 15.79; Si27 7.66 9.50 13.93; Si38 5.68 5.68 12.61; Si39 9.42 5.72 12.40", "saddle 5": "Si7 8.35 3.81 14.70; Si11 7.55 5.80 13.92; Si12 10.98 7.66 15.46; Sn23 8.19 7.64 15.66; Si27 7.66 9.52 13.92; Si38 5.63 5.69 12.58; Si39 9.46 5.65 12.51", "the path's end": "Si7 8.15 3.71 15.39; Si11 7.64 5.44 13.88; Si12 11.12 7.58 15.51; Sn23 8.57 7.57 14.93; Si27 7.65 9.69 13.87; Si38 5.67 5.66 12.61; Si39 9.46 5.68 12.38"}, "notes_on_the_results": {"doubts": ["In at least one state a bare dimer is flat, with opposed spins, where the clean face's are buckled. ", "The program warned of the lowest product in HSE06-D3(BJ) (dispersion reference change).", "The total spin changes between the path's start and saddle 1. The crossing between the spin states wasn't calculated, and may lie higher or slow the step.", "The total spin changes between saddle 1 and intermediate 1. The crossing between the spin states wasn't calculated, and may lie higher or slow the step.", "The single point of saddle 1 has a force of 0.20 eV/Å, where the run that made its structure had 0.02.", "The program warned of the electronic state or energy of saddle 1 (changed order)."]}, "run_times": ["r²SCAN+rVV10 relaxation in our DFT code, with the learned potential PET-MAD choosing the steps, 6 runs (144 atoms): 59 to 105 s each on 16 vCPUs (AMD EPYC).", "r²SCAN+rVV10 single point in our DFT code, with a search for lower electronic states, 31 runs (144 atoms): 149 to 664 s each on 16 vCPUs (AMD EPYC, Intel Xeon).", "search for the step's paths with the learned potential PET-MAD and D3(BJ) (144 atoms): 5,124 s on 16 vCPUs (AMD EPYC).", "r²SCAN+rVV10 search for saddles and their ends in our DFT code, with the learned potential PET-MAD choosing the steps, 2 runs (144 atoms): 4,768 to 7,538 s each on 16 vCPUs (AMD EPYC).", "rev-vdW-DF2 single point in our DFT code, with a search for lower electronic states, 2 runs (144 atoms): 71 to 72 s each on 16 vCPUs (AMD EPYC).", "RPBE single point in our DFT code, with a search for lower electronic states, 2 runs (144 atoms): 65 to 68 s each on 16 vCPUs (AMD EPYC).", "HSE06-D3(BJ) single point in our DFT code, with a search for lower electronic states, 2 runs (144 atoms): 22 to 23 s each on one H200.", "rev-vdW-DF2 single points on 8 structures in our DFT code, with a search for lower electronic states (144 atoms): 1,571 s on 16 vCPUs (AMD EPYC).", "RPBE single points on 8 structures in our DFT code, with a search for lower electronic states (144 atoms): 1,012 s on 16 vCPUs (AMD EPYC).", "HSE06-D3(BJ) single points on 8 structures in our DFT code, with a search for lower electronic states (144 atoms): 172 s on one H200.", "r²SCAN+rVV10 force constants by finite differences in our DFT code, 9 runs (144 atoms): 478 to 4,843 s each on 16 vCPUs (AMD EPYC)."]}